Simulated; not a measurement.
{"formula": "C6H13O3P", "space_group": "P2_1/m", "property": "band gap under pressure", "method": {"name": "r²SCAN+rVV10, from cells of slightly less and more volume with the shape and atoms relaxed, at 0 K", "program": "dft", "known_error": "In our tests of r²SCAN on nine mostly stiff crystals without moments, the gap's dE/d ln V was on average 1.0 eV from the measured one and its dE/dP 7 meV per GPa, though a soft crystal's error per GPa can be many times that."}, "notes": ["Its molecules, chains or layers are only weakly bound to one another, so the modulus, and any slope per GPa, is rough.", "The remaining notes are on the crystal's structure and ground state.", "In a crystal of molecules, the gap in r²SCAN+rVV10 was typically 35 to 45% narrower than by G₀W₀ in our tests."], "caution": "Some of these results are doubtful; see the notes after them.", "structure": {"cell": {"a": 6.382, "b": 6.78, "c": 8.949, "beta": 104.03}, "sites": [["C", "2e", 0.2182, 0.25, 0.165], ["C", "2e", 0.2643, 0.25, 0.5008], ["C", "4f", 0.1979, 0.0647, 0.4041], ["C", "4f", 0.2884, 0.0632, 0.2611], ["H", "2e", 0.0415, 0.25, 0.1242], ["H", "2e", 0.1929, 0.25, 0.6002], ["H", "2e", 0.4401, 0.25, 0.5469], ["H", "4f", 0.0215, 0.0567, 0.3673], ["H", "4f", 0.2335, 0.5686, 0.1922], ["H", "4f", 0.2508, 0.5678, 0.4729], ["H", "4f", 0.3045, 0.5574, 0.9201], ["H", "4f", 0.4654, 0.0574, 0.2953], ["P", "2e", 0.3188, 0.25, -0.005], ["O", "2e", 0.564, 0.25, 0.0366], ["O", "4f", 0.2218, 0.0702, 0.8931]], "relaxed_in": "r²SCAN+rVV10", "starting_structure": "a measured one from the Crystallography Open Database"}, "values": {"gap_slope_with_pressure_meV_per_GPa": 71.5, "gap_slope_with_log_volume_eV": -0.96, "least_direct_gap_slope_with_log_volume_eV": -1.72, "hydrostatic_bulk_modulus_GPa": 13.4}, "ground_state": {"method": "r²SCAN+rVV10", "program": "dft", "energy_above_hull_meV_per_atom": 32, "band_gap_eV": 6.3, "magnetic_order": "none"}, "notes_on_the_results": {"notes": ["With 2% less and more volume (steps of 0.02 in ln V), and the shape and atoms relaxed, the pressure changes by +0.29 and −0.24 GPa, which is a bulk modulus of 13.4 GPa. Each 1% of volume changes a by 0.59%, b by 0.08% and c by 0.32%, and the angles too.", "The r²SCAN+rVV10 gap changes by +19 meV when squeezed and by −19 meV when stretched, so dE/d ln V is −0.96 eV and dE/dP is 71.5 meV per GPa.", "The least direct gap changes by +35 meV when squeezed and by −34 meV when stretched, so its dE/d ln V is −1.72 eV and its dE/dP is 128.3 meV per GPa.", "A slope of under 1 eV in the volume is within the method's error, so even its sign is unsure.", "The remaining notes are on the crystal's structure and ground state.", "Its volume ends 7% smaller and its cell's a ends 6% shorter than in the measured structure from which it began. The calculation leaves out thermal and zero-point expansion."]}, "run_times": {"this_property": ["r²SCAN+rVV10 relaxation in a fixed cell, 9 runs (46 atoms, 96 k-points): from 15 s (1 step) to 46 s (6 steps) on 16 vCPUs (Intel Xeon), summing to 4.4 min.", "r²SCAN+rVV10 single point with band energies, 3 runs (46 atoms, 24 k-points): from 11 s (bands at 51 k-points) to 15 s (bands at 58 k-points) on 16 vCPUs (Intel Xeon), summing to 41 s.", "Together these used 81 vCPU-minutes."]}}